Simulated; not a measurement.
{"material": "amorphous SiO₂/largely crystalline HfO₂ with an oxide layer of 75% Sn and 25% Lu", "family": "dipole layers between amorphous silica and largely crystalline hafnia", "design": {"dopant": "Lu", "codopant": "Sn", "share": 75}, "added_cations_1e14_per_cm2": {"Lu": 1.81, "Sn": 5.44}, "method": "Learned potentials made this structure. NEP89 quenched the two films, and PET-MAD relaxed them, and then, with every mass set to 25 u, melted the middle of the stack at 5000 K, held it at 3200 K for 4.5 ps, cooled it to 1400 K in 9 ps and then to 100 K, and relaxed it. r²SCAN at 500 eV (PAW, Γ point, dipole correction) then relaxed it for up to 12 steps, towards 0.12 eV/Å. Atoms tagged 0 stayed where the potentials put them, and those tagged 2 moved as one body. The undoped stacks' and crystalline oxides' values were calculated beforehand in the DFT code, with the same PAW files. A threshold shift is the vacuum step of a blank, which is the same stack with a layer of HfO₂, less this stack's.", "check_against_measurements": "This method missed its check: for six elements, differences between mean shifts were 0.32 V off, where 0.25 was allowed and predicting no change gives 0.44. That supports a large change's direction, and not its size. The other quantities are unchecked. No measured shift was compared for Lu. No measured shift was compared for Sn.", "limits": "There is no silicon channel, gate metal or fixed charge, and the layer was put at the interface by hand. The potentials have no explicit long-range electrostatics. PET-MAD's energies favour large dipoles more than r²SCAN's do, so it probably exaggerates differences between layers. The slab's free faces can set its gap. The melt's height is fixed by an assumed volume for each oxide, which the added thickness mostly repeats.", "note": "This is one small glass. Its step scatters from glass to glass by 0.6 to 1.2 V, depending on the layer, so only the mean of many is a prediction. A state's shares are as the DFT code divides it among the atoms, and another division would give other shares.", "zero_of_the_shifts": "The blank only adds HfO₂ to HfO₂, which should shift nothing, yet its vacuum step lies 0.26 ± 0.05 V from that of the stack with no layer, for an unknown cause. So the zero of these shifts is unsure by about that much, and those from the blank were mostly more negative than the measured ones. This layer's mean shift is negative from the blank and positive from the stack with no layer, so the calculation doesn't show which way it moves a threshold.", "threshold_shift_of_all_cells_V": {"mean": -0.09, "standard_error": 0.071, "cells": 122, "mean_from_the_stack_with_no_layer": 0.162}, "r2SCAN": {"vacuum_step_hafnia_less_silica_eV": -2.148, "slab_gap_eV": 3.119, "highest_filled_state_shares": {"O": 0.95, "Si": 0.01, "Hf": 0.01, "Sn": 0.01, "Lu": 0.02}, "lowest_empty_state_shares": {"O": 0.58, "Si": 0.02, "Hf": 0.06, "Sn": 0.33, "Lu": 0.02}, "threshold_shift_V": 0.29, "largest_force_left_eV_per_angstrom": 0.12, "dopants": {"Lu": {"effective_coordination_number": 5.11, "oxygen_bond_angstrom": 2.247, "share_of_its_oxygens_on_Si": 0.25, "share_of_its_oxygens_on_Hf": 0.67}, "Sn": {"effective_coordination_number": 5.26, "oxygen_bond_angstrom": 2.057, "share_of_its_oxygens_on_Si": 0.17, "share_of_its_oxygens_on_Hf": 0.75}}, "Si_O_Si_bridges": 44, "oxygens_on_one_Si": 8, "O_O_bonds": 0}, "structure_from_the_learned_potentials": {"cell_angstrom": [10.5, 10.5, 29.0], "elements": "O O Si O Si O O O O O Si Si O O O O O O O Si O O Si O O O O O Si O O O O Si O Si O Si O O Si O O O Si O O O Si O Si Si Si Si Si O O O O O O O O O Si Si Si Si O Si O Si Hf O O O Hf Hf O O O O O O Hf Hf O O O O O O O O O O O O O O O Hf Hf O O Hf Hf O O Hf Hf O O O Hf O O Hf Hf Hf O Hf O O O O O Hf O O Hf Hf O Hf O O O O Hf Hf O O Hf Hf O Sn Sn Sn O Lu O O O Sn O Lu O O O O O O O O O Sn Sn", "tags": "00010011011110000011101100110101000001010110010010111111110011111000000011221221212122212111122122222211211112222122112211212112221121111212111211111111111111111111111", "positions_angstrom": [[3.497, 2.172, 6.255], [4.709, 10.22, 8.582], [0.591, 2.062, 8.617], [7.354, 2.532, 9.196], [2.102, 1.363, 6.265], [1.678, 7.81, 5.157], [1.067, 5.277, 16.637], [2.951, 3.469, 11.259], [9.574, 1.588, 8.273], [8.71, 0.802, 10.6], [6.792, 3.941, 9.705], [8.556, 5.75, 11.484], [5.492, 3.912, 10.666], [1.025, 2.388, 5.6], [9.637, 4.157, 6.348], [4.038, 8.484, 5.809], [7.383, 0.137, 8.224], [5.687, 0.768, 6.415], [5.187, 7.8, 10.506], [4.133, 4.564, 11.281], [9.631, 6.513, 10.548], [10.448, 8.305, 8.89], [4.525, 1.014, 9.548], [7.978, 4.527, 10.621], [1.365, 6.654, 7.538], [8.922, 6.267, 7.969], [7.782, 8.068, 9.63], [2.412, 7.916, 9.798], [2.509, 8.99, 5.915], [9.26, 10.21, 12.877], [2.26, 10.498, 5.39], [3.125, 1.017, 10.309], [4.19, 7.248, 8.186], [8.236, 1.189, 9.092], [9.948, 6.637, 5.622], [6.011, 10.142, 7.556], [7.526, 5.428, 5.928], [3.884, 7.198, 9.748], [5.747, 3.474, 6.33], [7.327, 6.779, 11.839], [4.978, 2.168, 6.87], [9.713, 10.138, 15.368], [0.884, 2.099, 10.244], [4.911, 2.234, 8.513], [9.001, 5.64, 6.477], [5.859, 5.603, 15.233], [5.216, 6.1, 6.29], [1.629, 1.094, 7.814], [9.19, 3.752, 13.643], [0.963, 3.523, 7.977], [6.75, 7.996, 10.915], [9.188, 7.308, 9.202], [6.058, 0.297, 12.134], [2.224, 2.03, 11.226], [9.022, 9.274, 14.184], [3.653, 5.706, 10.254], [4.323, 5.176, 12.757], [10.36, 4.143, 14.75], [6.573, 4.87, 8.383], [2.074, 9.091, 7.468], [7.226, 1.252, 12.724], [5.596, 0.947, 10.748], [2.095, 1.536, 12.775], [5.005, 0.276, 13.381], [8.762, 1.091, 12.205], [6.244, 4.941, 6.776], [4.938, 7.596, 6.818], [1.471, 7.997, 8.463], [6.199, 8.6, 7.09], [1.042, 6.544, 5.939], [1.518, 5.007, 5.655], [0.704, 3.779, 6.375], [9.688, 9.211, 19.697], [7.267, 1.243, 15.989], [6.304, 6.433, 22.028], [9.804, 3.91, 21.838], [6.226, 3.699, 19.684], [8.053, 5.318, 22.32], [8.049, 9.197, 23.773], [8.004, 10.406, 20.095], [6.304, 3.909, 21.836], [4.648, 7.88, 19.905], [2.803, 6.432, 22.029], [1.078, 8.232, 16.446], [4.553, 5.319, 22.32], [1.052, 0.07, 22.305], [8.056, 6.758, 23.84], [1.144, 1.772, 15.96], [9.802, 1.19, 22.02], [3.25, 9.637, 17.742], [7.999, 5.089, 20.207], [2.68, 1.705, 18.418], [4.824, 5.168, 20.228], [4.551, 9.198, 23.777], [4.553, 6.757, 23.843], [0.983, 4.958, 20.217], [6.3, 9.161, 21.824], [4.551, 3.944, 23.789], [9.803, 6.435, 22.018], [4.551, 1.502, 23.834], [9.803, 9.164, 21.822], [6.304, 7.908, 23.41], [4.462, 6.316, 18.595], [4.538, 10.405, 20.067], [2.803, 9.159, 21.823], [8.09, 6.405, 18.496], [9.604, 3.74, 19.771], [0.604, 2.96, 18.684], [2.995, 4.761, 18.404], [1.052, 5.318, 22.318], [9.803, 7.906, 23.405], [1.054, 3.944, 23.79], [1.052, 1.502, 23.836], [9.706, 10.479, 18.049], [2.803, 7.907, 23.411], [2.802, 1.185, 22.018], [9.624, 5.05, 18.251], [4.504, 1.101, 18.244], [9.803, 2.651, 23.418], [6.302, 2.651, 23.416], [4.426, 1.195, 16.018], [0.68, 10.271, 16.526], [8.052, 3.944, 23.792], [8.821, 2.832, 17.096], [2.801, 3.908, 21.835], [2.478, 6.863, 14.493], [2.307, 10.137, 15.136], [4.551, 0.069, 22.304], [1.048, 6.757, 23.84], [6.302, 1.185, 22.022], [7.901, 1.15, 18.042], [2.602, 3.315, 19.607], [8.052, 1.502, 23.838], [2.922, 9.091, 19.665], [1.079, 9.934, 20.116], [6.425, 5.009, 18.089], [6.24, 7.549, 17.949], [1.051, 9.197, 23.776], [3.893, 5.377, 14.67], [8.052, 0.072, 22.305], [8.035, 2.496, 19.671], [5.054, 8.753, 15.491], [6.295, 9.03, 19.624], [2.803, 2.651, 23.414], [6.307, 10.307, 18.044], [3.067, 8.371, 15.967], [0.194, 3.422, 16.663], [5.934, 0.08, 15.168], [2.514, 7.247, 18.977], [0.377, 6.498, 14.934], [7.964, 7.911, 19.839], [6.7, 9.34, 11.808], [3.292, 3.539, 14.914], [1.038, 6.048, 18.472], [8.319, 6.683, 16.468], [6.936, 3.602, 16.194], [3.916, 6.636, 16.623], [4.52, 2.585, 19.839], [9.326, 5.147, 12.765], [9.662, 7.845, 13.986], [7.421, 9.066, 14.717], [10.138, 7.48, 18.792], [7.783, 3.64, 14.341], [9.532, 2.433, 12.713], [6.133, 2.422, 17.971], [2.81, 1.596, 14.69], [6.558, 7.385, 15.862]]}, "structure_after_r2SCAN": {"cell_angstrom": [10.5, 10.5, 29.0], "elements": "O O Si O Si O O O O O Si Si O O O O O O O Si O O Si O O O O O Si O O O O Si O Si O Si O O Si O O O Si O O O Si O Si Si Si Si Si O O O O O O O O O Si Si Si Si O Si O Si Hf O O O Hf Hf O O O O O O Hf Hf O O O O O O O O O O O O O O O Hf Hf O O Hf Hf O O Hf Hf O O O Hf O O Hf Hf Hf O Hf O O O O O Hf O O Hf Hf O Hf O O O O Hf Hf O O Hf Hf O Sn Sn Sn O Lu O O O Sn O Lu O O O O O O O O O Sn Sn", "tags": "00010011011110000011101100110101000001010110010010111111110011111000000011221221212122212111122122222211211112222122112211212112221121111212111211111111111111111111111", "positions_angstrom": [[3.497, 2.172, 6.255], [4.709, 10.22, 8.582], [0.591, 2.062, 8.617], [7.368, 2.522, 9.25], [2.102, 1.363, 6.265], [1.678, 7.81, 5.157], [1.307, 4.8, 16.31], [2.956, 3.337, 11.246], [9.574, 1.588, 8.273], [8.681, 0.62, 10.524], [6.791, 3.94, 9.697], [8.608, 5.727, 11.478], [5.475, 3.863, 10.613], [1.025, 2.388, 5.6], [9.637, 4.157, 6.348], [4.038, 8.484, 5.809], [7.383, 0.137, 8.224], [5.687, 0.768, 6.415], [5.187, 7.554, 10.532], [4.089, 4.477, 11.177], [9.664, 6.486, 10.528], [10.448, 8.305, 8.89], [4.499, 1.012, 9.52], [7.956, 4.542, 10.626], [1.365, 6.654, 7.538], [8.922, 6.267, 7.969], [7.762, 7.994, 9.638], [2.409, 7.866, 9.8], [2.509, 8.99, 5.915], [9.241, 9.992, 12.729], [2.26, 10.498, 5.39], [3.067, 0.939, 10.194], [4.19, 7.248, 8.186], [8.236, 1.189, 9.092], [9.948, 6.637, 5.622], [6.011, 10.142, 7.556], [7.526, 5.428, 5.928], [3.849, 7.093, 9.728], [5.747, 3.474, 6.33], [7.398, 6.761, 11.902], [4.978, 2.168, 6.87], [9.86, 9.866, 15.17], [0.847, 2.072, 10.234], [4.911, 2.234, 8.513], [9.001, 5.64, 6.477], [5.915, 5.16, 15.008], [5.216, 6.1, 6.29], [1.629, 1.094, 7.814], [9.27, 3.536, 13.421], [0.963, 3.523, 7.977], [6.728, 7.887, 10.911], [9.198, 7.297, 9.198], [6.009, 0.233, 12.078], [2.198, 1.916, 11.159], [9.146, 9.007, 14.004], [3.552, 5.574, 10.126], [4.317, 5.114, 12.624], [10.464, 3.787, 14.51], [6.573, 4.87, 8.383], [2.074, 9.091, 7.468], [7.234, 1.099, 12.666], [5.518, 0.98, 10.766], [2.095, 1.311, 12.65], [4.968, 0.154, 13.345], [8.749, 0.89, 12.112], [6.244, 4.941, 6.776], [4.938, 7.596, 6.818], [1.471, 7.997, 8.463], [6.199, 8.6, 7.09], [1.042, 6.544, 5.939], [1.518, 5.007, 5.655], [0.704, 3.779, 6.375], [9.832, 8.657, 19.341], [7.364, 0.818, 15.638], [6.463, 5.845, 21.663], [9.963, 3.322, 21.473], [6.381, 3.149, 19.347], [8.212, 4.729, 21.955], [8.208, 8.608, 23.408], [8.122, 9.832, 19.735], [6.462, 3.32, 21.471], [4.832, 7.313, 19.516], [2.962, 5.844, 21.664], [1.167, 7.893, 16.22], [4.712, 4.73, 21.955], [1.211, -0.518, 21.94], [8.215, 6.17, 23.475], [1.365, 1.392, 15.684], [9.961, 0.601, 21.655], [3.43, 9.093, 17.429], [8.181, 4.546, 19.824], [2.765, 1.044, 18.259], [4.982, 4.608, 19.875], [4.71, 8.609, 23.412], [4.712, 6.169, 23.478], [1.149, 4.406, 19.853], [6.459, 8.572, 21.459], [4.71, 3.356, 23.424], [9.962, 5.847, 21.653], [4.71, 0.914, 23.469], [9.962, 8.575, 21.457], [6.463, 7.319, 23.045], [4.635, 5.755, 18.228], [4.728, 9.815, 19.734], [2.962, 8.57, 21.458], [8.265, 5.863, 18.104], [9.754, 3.189, 19.405], [0.754, 2.433, 18.32], [3.231, 4.151, 18.024], [1.211, 4.73, 21.954], [9.962, 7.317, 23.04], [1.213, 3.356, 23.426], [1.211, 0.913, 23.471], [9.855, 9.995, 17.782], [2.962, 7.318, 23.046], [2.961, 0.596, 21.653], [9.798, 4.498, 17.837], [4.622, 0.56, 17.994], [9.962, 2.063, 23.053], [6.461, 2.062, 23.051], [4.518, 0.725, 15.887], [0.872, 9.922, 16.303], [8.21, 3.355, 23.427], [8.947, 2.313, 16.753], [2.96, 3.32, 21.47], [2.468, 6.465, 14.276], [2.459, 9.722, 14.852], [4.71, -0.52, 21.939], [1.207, 6.168, 23.475], [6.461, 0.597, 21.657], [8.066, 0.644, 17.672], [2.753, 2.778, 19.276], [8.211, 0.913, 23.473], [3.077, 8.514, 19.319], [1.228, 9.33, 19.762], [6.591, 4.466, 17.737], [6.43, 7.012, 17.538], [1.21, 8.608, 23.411], [3.923, 4.986, 14.527], [8.211, -0.517, 21.94], [8.207, 1.942, 19.336], [5.15, 8.234, 15.115], [6.455, 8.481, 19.223], [2.962, 2.062, 23.049], [6.454, 9.755, 17.598], [3.135, 7.932, 15.638], [0.312, 2.988, 16.345], [5.987, -0.426, 15.068], [2.671, 6.659, 18.717], [0.342, 6.14, 14.719], [8.106, 7.348, 19.455], [6.58, 9.263, 11.736], [3.623, 3.065, 14.658], [1.2, 5.522, 18.138], [8.54, 6.216, 16.059], [6.937, 3.074, 15.869], [3.957, 6.209, 16.354], [4.661, 2.041, 19.537], [9.424, 5.019, 12.69], [9.829, 7.621, 13.72], [7.57, 8.678, 14.567], [10.271, 6.907, 18.451], [7.863, 3.43, 14.102], [9.579, 2.23, 12.496], [6.283, 1.867, 17.707], [3.046, 1.155, 14.419], [6.744, 6.913, 15.479]]}, "run_times": ["melt and quench of 2 cells with the learned potential PET-MAD, 64 runs (167 atoms): 2,305 to 6,877 s each on 4 vCPUs (AMD EPYC, Intel Xeon).", "r²SCAN relaxation, 128 runs (167 atoms): 154 to 1,148 s each on 16 vCPUs (AMD EPYC, Intel Xeon).", "HSE06 single point, 4 runs (167 atoms): 559 to 958 s each on 16 vCPUs (AMD EPYC, Intel Xeon)."]}